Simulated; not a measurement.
{"formula": "CaPt2", "space_group": "P6_3/mmc", "property": "orbital make-up of the electronic states", "method": {"name": "r²SCAN, with Löwdin's projections of the states", "program": "our DFT code", "known_error": "In our tests on 61 crystals, our DFT code and VASP agreed within 0.05 eV on a centre and 1 point on a share nine times in ten, but another choice of orbitals often changes a share by 10 to 60% of itself, and typically moves a centre by 0.1 eV, or by 0.3 for an early metal's d and 0.7 for a metal's p."}, "notes": ["Our DFT code projects the states on free atoms' orbitals, made orthogonal by Löwdin's method, and our own script averages over energy, so counts and shares are approximate.", "A shell's centre is the mean energy of the middle 80% of its filled states, over all its element's atoms, and its marks are the means around their 10% and 90% points. Its count includes its share of the bonds, so a formally empty shell has one too.", "Energies are from the Fermi level, and states are counted down to −12 eV. A shell may have gaps between its marks, so its centre is a mean and needn't be a level. Weight in a distant band can pull a mark far out, and the centre too.", "Densities of states are of both spins, and are converged to about 5%, except beside narrow peaks and in dips. Those at the Fermi level are averaged over about 0.1 eV, so beside a steep edge they take in its tail.", "The rest of the states lies in shells that aren't named, such as most elements' outer s, or in no orbital, as between the atoms. Most metals' empty p shells aren't projected on, so their neighbours' counts and shares take in part of that weight.", "The empty d shell of Ca is projected on for the shares, and not for the counts.", "The d shell of Ca is wide enough to take in part of the neighbours' states, so its weight at the Fermi level can be too high.", "These states are calculated without spin–orbit coupling, which would split Pt 5d.", "The remaining notes are on the crystal's structure and ground state.", "A real form can lie above another if it is made at high pressure or temperature. DFT can also misrank two forms, as r²SCAN puts rutile above anatase, and hcp Co above bcc."], "structure": {"cell": {"a": 5.396, "c": 8.921}, "sites": [["Ca", "4f", "1/3", "2/3", 0.0651], ["Pt", "2a", 0, 0, 0], ["Pt", "6h", 0.8312, 0.6624, 0.25]], "relaxed_in": "r²SCAN", "starting_structure": "a calculated one from the Materials Project"}, "values": {"filled_shells": {"Pt 5d": {"electrons_per_atom": 9.2, "centre_eV": -3.33, "lower_mark_eV": -5.4, "upper_mark_eV": -1.1}}, "states_at_the_fermi_level_per_eV_per_atom": 0.46, "mean_states_per_eV_per_atom_in_ranges_from_the_fermi_level": {"−1.5 to 0 eV": 0.66, "−0.3 to 0 eV": 0.43, "0 to 0.3 eV": 0.52, "0 to 1.5 eV": 0.46}, "shares_at_the_fermi_level_percent": {"Pt 5d": 70, "Ca 3d": 9, "the rest": 21}, "states_at_the_fermi_level_per_eV_per_atom_of_its_element": {"Ca 3d": 0.12, "Pt 5d": 0.49}}, "ground_state": {"method": "r²SCAN", "program": "our DFT code", "energy_above_hull_meV_per_atom": 62, "magnetic_order": "none"}, "notes_on_the_results": {"notes": ["Within 1.5 eV of the Fermi level the density of states, per eV and atom and averaged over about 0.1 eV, is highest (1.27) at the lower end of that range. Within 1.5 eV of the Fermi level it is lowest (0.37) at +0.85 eV.", "The remaining notes are on the crystal's structure and ground state.", "The crystal lies 62 meV per atom above another structure of this formula, one from the Materials Project in space group Fd-3m."]}, "run_times": {"this_property": ["Our DFT code, r²SCAN single point with density of states, 2 runs (12 atoms, 256 k-points, 1,568-point k-mesh for the density of states): 17 to 21 s each on 16 vCPUs (AMD EPYC).", "Of these, the runs added for the analysis of the shells (methods run: r²SCAN) used 5.6 vCPU-minutes.", "Of these, the runs added for the analysis of the Fermi level (methods run: r²SCAN) used 4.5 vCPU-minutes.", "A calculation may also rest on runs that weren't added for it."]}}